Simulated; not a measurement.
{"formula": "K2HoErTe4", "space_group": "P2/m", "property": "orbital make-up of the electronic states", "method": {"name": "r²SCAN+rVV10, with Löwdin's projections of the states", "program": "our DFT code", "known_error": "In our tests on 61 crystals, our DFT code and VASP agreed within 0.05 eV on a centre and 1 point on a share nine times in ten, but another choice of orbitals often changes a share by 10 to 60% of itself, and typically moves a centre by 0.1 eV, or by 0.3 for an early metal's d and 0.7 for a metal's p."}, "notes": ["Our DFT code projects the states on free atoms' orbitals, made orthogonal by Löwdin's method, and our own script averages over energy, so counts and shares are approximate.", "A shell's centre is the mean energy of the middle 80% of its filled states, over all its element's atoms, and its marks are the means around their 10% and 90% points. Its count includes its share of the bonds, so a formally empty shell has one too.", "Energies are from the valence-band top, and states are counted down to −17 eV. A shell may have gaps between its marks, so its centre is a mean and needn't be a level. Weight in a distant band can pull a mark far out, and the centre too.", "The shares of the highest filled and the lowest empty state are means over any states that are degenerate with them. Those within 0.3 eV can differ, since a flatter band nearby can outweigh that state.", "The rest of the states lies in shells that aren't named, such as most elements' outer s, or in no orbital, as between the atoms. Most metals' empty p shells aren't projected on, so their neighbours' counts and shares take in part of that weight.", "The d shells of Ho and Er are wide enough to take in part of the neighbours' states, so their weight in the filled states can be too high.", "These states are calculated without spin–orbit coupling, which would split Te 5p.", "The remaining notes are on the crystal's structure and ground state.", "Ho and Er are calculated as trivalent, with their 4f electrons held in the core, so those moments and levels are left out. Their PAW files are pslibrary's, regenerated with an added f projector that was set by agreement with VASP.", "The gap in r²SCAN+rVV10 is typically 20 to 30% too narrow, by our tests.", "With spin–orbit coupling a gap in r²SCAN+rVV10 is usually too narrow, so it needn't be nearer the real one than the gap without.", "The ground state's values with spin–orbit coupling are our DFT code's without it, plus the changes that VASP finds in r²SCAN, since our DFT code can't add it with our PAW files that hold 4f electrons in the core."], "caution": "The crystal's structure or ground state is in some doubt; see the notes after the results.", "values": {"filled_shells": {"K 3p": {"electrons_per_atom": 6.0, "centre_eV": -13.87, "lower_mark_eV": -13.9, "upper_mark_eV": -13.8}, "Ho 5d": {"electrons_per_atom": 1.8, "centre_eV": null, "lower_mark_eV": null, "upper_mark_eV": -1.3}, "Er 5d": {"electrons_per_atom": 1.8, "centre_eV": null, "lower_mark_eV": null, "upper_mark_eV": -1.3}, "Te 5s": {"electrons_per_atom": 1.7, "centre_eV": -10.23, "lower_mark_eV": -10.6, "upper_mark_eV": -9.7}, "Te 5p": {"electrons_per_atom": 4.8, "centre_eV": -1.8, "lower_mark_eV": -3.0, "upper_mark_eV": -0.8}}, "shares_within_0.3_eV_of_the_valence_band_top_percent": {"Te 5p": 95, "Ho 5d": 2, "Er 5d": 2, "the rest": 2}, "shares_within_0.3_eV_of_the_conduction_band_bottom_percent": {"Ho 5d": 40, "Er 5d": 37, "Te 5p": 7, "the rest": 15}, "shares_of_the_highest_filled_state_percent": {"Te 5p": 99, "the rest": 1}, "shares_of_the_lowest_empty_state_percent": {"Er 5d": 40, "Ho 5d": 38, "Te 5p": 6, "the rest": 16}}, "structure": {"cell": {"a": 7.67, "b": 4.427, "c": 8.491, "beta": 107.54}, "sites": [["K", "1a", 0, 0, 0], ["K", "1e", 0.5, 0.5, 0], ["Ho", "1f", 0, 0.5, 0.5], ["Er", "1g", 0.5, 0, 0.5], ["Te", "2m", 0.2377, 0, 0.7102], ["Te", "2n", 0.2641, 0.5, 0.2902]], "relaxed_in": "r²SCAN+rVV10", "starting_structure": "a calculated one from the Alexandria database"}, "ground_state": {"method": "r²SCAN+rVV10", "program": "our DFT code", "energy_above_hull_meV_per_atom": 0, "magnetic_order_without_4f_moments": "none"}, "notes_on_the_results": {"notes": ["Part of Ho 5d lies far down, among the s bands, which pull its lower mark down to −9.1 eV, and can pull its centre too, which comes out at −2.59 eV, so neither is given as a value.", "Part of Er 5d lies far down, among the s bands, which pull its lower mark down to −9.2 eV, and can pull its centre too, which comes out at −2.62 eV, so neither is given as a value.", "The highest energy at which K 3p holds most of the states is −13.79 eV, and the next band begins 2.75 eV above that.", "The remaining notes are on the crystal's structure and ground state.", "The ground state's band edges weren't searched for again with spin–orbit coupling, so its gap with that may be too wide."]}, "run_times": {"this_property": ["Our DFT code, r²SCAN+rVV10 single point with density of states (8 atoms, 72 k-points, 728-point k-mesh for the density of states): 15 s on 16 vCPUs (AMD EPYC)."]}}